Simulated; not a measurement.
{"material": "HfO2 with Lu on 6.25% of the cation sites and compensating vacancies on 1.56% of the O sites, as a (001) film at +2% biaxial strain", "series": ["HfO2 with 2 X on cation sites and 1 anion vacancy, in a cell of 32 formula units, as a (001) film at +2% strain: the element X changes", "Fluorite oxides with 2 Lu on cation sites and 1 anion vacancy, in a cell of 32 formula units, as a (001) film at +2% strain: the host changes", "HfO2 with 2 Lu on cation sites and 1 anion vacancy, in a cell of 32 formula units, as a (001) film: the strain changes"], "method": "Plane-wave PAW DFT in our DFT code, with static nuclei, in a neutral periodic cell of 32 formula units, Hf30Lu2O63. Structures were searched with the learned potential PET-MAD, which also proposed the steps, and relaxed on r²SCAN+rVV10's forces at the k-point (¼, ¼, ¼). Values in r²SCAN, PBEsol and LDA are each relaxed again in that functional, on its own lattice, and HSE06's are single points on the r²SCAN+rVV10 structures. Energies, gaps and charges are taken on four k-points that include Γ, after a search for lower electronic states, which also tries spin in the main method, and in the others if the gap is narrow. A gap is between the last filled and the first empty level there, a defect's included. The smooth cutoff is centred at 570 eV, or 510 eV in HSE06. The film is a bulk cell with no surfaces, whose plane is held at this strain from the same composition's stress-free polar phase (positive is tensile). It can stretch and shear out of that plane. The polar phase's long axis is a, its polar and spacer layers alternate along b, and its polar axis is c. Space groups are those of the pure oxides. The starting state was tested for a plateau by relaxing its atoms further, towards 0.001 eV/Å, and then its cell if they moved, and any fall of over 0.5 meV per formula unit was kept. The reversed states and any minimum on a route weren't tested so. The cations are in one fixed quasi-random arrangement. Coordinations are Hoppe's effective ones, with their weighted bond lengths. The dopants' and vacancies' sites aren't searched again in the reversed state, so it can differ in energy. Uniform reversal is a climbing elastic band on which the rows of anions along c are held in step, as is the ions' net shift along a and b. The atoms are otherwise free. A barrier is its top over the starting state. That top wasn't tested for a second unstable direction, so a lower way may lie beside it. The polarisation is half the charge that a reversal moves along c, by Berry phases. Those phases, and the images' and the reversed state's energies, are at (¼, ¼, ¼). The steepest slope is the field along c at which the band's own path would run downhill throughout. Nothing is relaxed in a field, so it only estimates the intrinsic coercive field. Real films switch by nuclei and moving walls, at lower fields. The free path holds no atoms, and its barrier depends on the cell's size. It was searched with PET-MAD, on which its way between the saddles rests. The other methods have only the saddle that is highest in the main one.", "known_errors": ["The checks against measurements give mean differences, for r²SCAN+rVV10 unless another method is named. Our marks were set beforehand. A value's is in brackets, and changes between compositions or stresses have to be within 50% of their size, with 80% going the right way.", "The polarisation by the tetragonal route, against spontaneous ones inferred from Y-doped HfO2 films: 12% off on 3 values (mark 20%). This met our marks.", "That polarisation, against √3 times the remanent one of (111) HfO2 films with Ce, Y or Zr: 2.1 times as large on 5 values (mark 20%); the changes are 46% off; 2 of 2 go the right way. This missed our marks. A remanent value counts only the part of a film that is polar and switches.", "The steepest slope of a uniform reversal's energy against its polarisation, on the route where it's least, against the coercive fields along c of (111) HfO2 films with Ce, Y or Zr: 7.7 times as large on 5 values (mark 50%). This missed our marks. Films switch by nuclei and moving walls.", "Barriers have no measured values. Other dopants weren't checked, nor the effects of vacancies or strain.", "VASP's r²SCAN+rVV10 differs by 4% on 22 barriers (of 74 meV per formula unit on average).", "In undoped crystals, on 24 barriers (of 106 meV per formula unit on average), the differences from the RPA are 5% for r²SCAN+rVV10, 7% for r²SCAN, 5% for PBEsol, 9% for LDA and 12% for HSE06.", "The free path is searched twice, the second time harder, and the lower sound one is kept. ", "Our DFT code warns that the Berry phases' mesh is coarse, but 2×2×4 k-points changed 15 polarisations by 0.3% at most.", "Another quasi-random arrangement of the dopants changed 48 uniform barriers by 11% on average, and 37 meV per formula unit at most."], "doubts": ["Some of these results are doubtful; see the notes after them."], "starting_state": {"r²SCAN+rVV10": {"a_b_c_A": [5.343, 5.13, 5.009], "angles_deg": [89.7, 89.9, 90.0], "volume_per_cation_site_A3": 34.32, "by_element": {"Lu": {"coordination": 6.3, "bond_A": 2.232, "bader_charge_e": 2.21}, "Hf": {"coordination": 6.6, "bond_A": 2.141, "bader_charge_e": 2.73}, "O": {"coordination": 3.3, "bond_A": 2.145, "bader_charge_e": -1.37}}, "mean_anion_shifts_from_fluorite_A": {"tetragonal_along_a": 0.365, "polar_along_c": 0.255, "antipolar_along_c": 0.263}, "mean_stress_in_the_plane_GPa": 8.5}, "gap_eV": {"r²SCAN+rVV10": 3.83, "HSE06": 4.98}}, "uniform_reversal": {"by the tetragonal structure": {"motion": "The threefold oxygens go back through their fluorite sites, and the same layers end polar.", "barrier_meV_per_formula_unit": null, "polarisation_uC_per_cm2": {"r²SCAN+rVV10": 43.2, "r²SCAN": 40.4, "PBEsol": 43.6, "LDA": 46.9}, "reversed_state's_energy_meV_per_formula_unit": {"r²SCAN+rVV10": 10.4, "r²SCAN": 10.4, "PBEsol": 9.5, "LDA": 9.3}, "no_field": "The r²SCAN+rVV10 band left this route.", "r²SCAN+rVV10": {"tetragonal_minimum": "none, so the band may pass by other structures", "note": "A structure on the way lies below both polar states, so they're only metastable against it.", "anions'_mean_travel_against_the_cations_A": 0.505, "effective_charge_of_an_anion_over_that_travel_e": -1.86, "images": {"charge_switched_uC_per_cm2": [0.0, 4.4, 9.6, 15.4, 21.4, 27.9, 33.8, 39.6, 44.1, 43.1, 42.7, 42.8, 43.4, 44.4, 45.5, 46.3, 47.0, 47.2, 47.0, 49.5, 55.9, 61.2, 66.8, 72.4, 77.7, 82.3, 86.3], "energy_meV_per_formula_unit": [0.0, 6.3, 15.9, 22.0, 20.3, 9.9, -7.5, -33.2, -27.6, -1.8, 21.1, 37.8, 48.3, 55.1, 58.7, 57.0, 46.1, 25.9, 3.8, -12.7, 14.6, 25.2, 31.0, 31.0, 25.1, 16.2, 10.4], "largest_force_left_eV_per_A": 0.08}}, "top": {"r²SCAN+rVV10": {"a_b_c_A": [5.343, 5.13, 5.043], "angles_deg": [90.8, 94.0, 90.0], "volume_per_cation_site_A3": 34.47, "by_element": {"Lu": {"coordination": 6.3, "bond_A": 2.232, "bader_charge_e": 2.22}, "Hf": {"coordination": 6.0, "bond_A": 2.115, "bader_charge_e": 2.73}, "O": {"coordination": 3.1, "bond_A": 2.123, "bader_charge_e": -1.37}}, "mean_anion_shifts_from_fluorite_A": {"tetragonal_along_a": 0.334, "polar_along_c": -0.012, "antipolar_along_c": -0.047}, "mean_stress_in_the_plane_GPa": 5.4}, "gap_eV": {"r²SCAN+rVV10": 4.35, "HSE06": 5.5}}}, "with the layers changing roles": {"motion": "The spacer layers turn polar as the polar ones turn into spacers. Halfway is the Pbcn structure, or the tetragonal one where the antipolar shift vanishes.", "barrier_meV_per_formula_unit": {"r²SCAN+rVV10": 22.5, "r²SCAN": 10.6, "PBEsol": 14.9, "LDA": 23.2, "HSE06": 11.6}, "HSE06_along_the_band": {"about": "The r²SCAN+rVV10 top is image 4, where the start is 0. HSE06 was run on each inner image whose r²SCAN+rVV10 energy over the start is positive and exceeds 80% of HSE06's at that top, and its highest counts as its top. Its own path wasn't relaxed.", "energy_by_image_meV_per_formula_unit": {"2": 7.6, "3": 11.0, "4": 11.6, "5": -4.2, "11": 7.5, "the band's end": 7.7}}, "polarisation_uC_per_cm2": {"r²SCAN+rVV10": 42.8, "r²SCAN": 39.4, "PBEsol": 43.0, "LDA": 46.7}, "steepest_slope_as_a_field_there_and_back_MV_per_cm": {"r²SCAN+rVV10": [32.9, 34.2], "r²SCAN": [27.3, 26.1], "PBEsol": [30.2, 28.0], "LDA": [38.4, 31.2]}, "reversed_state's_energy_meV_per_formula_unit": {"r²SCAN+rVV10": 7.1, "r²SCAN": 6.0, "PBEsol": 7.7, "LDA": 9.2}, "antipolar_shift_near_halfway_A": {"r²SCAN+rVV10": 0.29, "r²SCAN": 0.27, "PBEsol": 0.27, "LDA": 0.28}, "r²SCAN+rVV10": {"note": "A structure on the way lies below both polar states, so they're only metastable against it.", "anions'_mean_travel_against_the_cations_A": 0.501, "effective_charge_of_an_anion_over_that_travel_e": -1.86, "images": {"charge_switched_uC_per_cm2": [0.0, 3.3, 7.4, 12.1, 18.1, 28.4, 40.6, 46.2, 52.7, 63.6, 73.6, 79.3, 85.7], "energy_meV_per_formula_unit": [0.0, 4.4, 12.8, 19.1, 22.5, 10.3, -37.1, -66.8, -26.4, 2.9, 4.3, 11.7, 7.1], "largest_force_left_eV_per_A": 0.06}}, "top": {"r²SCAN+rVV10": {"a_b_c_A": [5.343, 5.13, 5.062], "angles_deg": [89.9, 93.5, 90.0], "volume_per_cation_site_A3": 34.62, "by_element": {"Lu": {"coordination": 6.2, "bond_A": 2.23, "bader_charge_e": 2.21}, "Hf": {"coordination": 6.2, "bond_A": 2.116, "bader_charge_e": 2.73}, "O": {"coordination": 3.2, "bond_A": 2.124, "bader_charge_e": -1.37}}, "mean_anion_shifts_from_fluorite_A": {"tetragonal_along_a": 0.384, "polar_along_c": 0.151, "antipolar_along_c": 0.243}, "mean_stress_in_the_plane_GPa": 4.3}, "gap_eV": {"r²SCAN+rVV10": 3.93, "HSE06": 5.08}}}, "across the cation planes": {"motion": "The threefold oxygens go on through a plane of cations, by the Pbcm structure. That moves charge the opposite way to the other two routes.", "barrier_meV_per_formula_unit": {"r²SCAN+rVV10": 170.4, "r²SCAN": 188.5, "PBEsol": 170.7, "LDA": 160.3, "HSE06": 205.2}, "polarisation_uC_per_cm2": {"r²SCAN+rVV10": 69.3, "r²SCAN": 71.5, "PBEsol": 69.0, "LDA": 67.6}, "steepest_slope_as_a_field_there_and_back_MV_per_cm": {"r²SCAN+rVV10": [18.0, 17.3], "r²SCAN": [19.0, 18.5], "PBEsol": [18.1, 17.5], "LDA": [18.1, 17.4]}, "reversed_state's_energy_meV_per_formula_unit": {"r²SCAN+rVV10": 3.1, "r²SCAN": 3.3, "PBEsol": 3.0, "LDA": 2.8}, "r²SCAN+rVV10": {"anions'_mean_travel_against_the_cations_A": 0.723, "effective_charge_of_an_anion_over_that_travel_e": -2.09, "images": {"charge_switched_uC_per_cm2": [0.0, 7.9, 18.4, 32.4, 49.9, 69.2, 88.5, 106.1, 120.4, 130.9, 138.7], "energy_meV_per_formula_unit": [0.0, 10.2, 45.7, 97.8, 148.3, 170.2, 148.6, 98.0, 45.5, 12.7, 3.1], "largest_force_left_eV_per_A": 0.07}}, "top": {"r²SCAN+rVV10": {"a_b_c_A": [5.343, 5.13, 4.846], "angles_deg": [90.6, 90.0, 90.0], "volume_per_cation_site_A3": 33.2, "by_element": {"Lu": {"coordination": 6.1, "bond_A": 2.234, "bader_charge_e": 2.21}, "Hf": {"coordination": 6.3, "bond_A": 2.139, "bader_charge_e": 2.72}, "O": {"coordination": 3.2, "bond_A": 2.133, "bader_charge_e": -1.36}}, "mean_anion_shifts_from_fluorite_A": {"tetragonal_along_a": 0.357, "polar_along_c": 0.596, "antipolar_along_c": 0.596}, "mean_stress_in_the_plane_GPa": 9.0}, "gap_eV": {"r²SCAN+rVV10": 3.48, "HSE06": 4.61}}}}, "easiest_uniform_route": {"r²SCAN+rVV10": "with the layers changing roles", "r²SCAN": "with the layers changing roles", "PBEsol": "with the layers changing roles", "LDA": "with the layers changing roles", "HSE06": "with the layers changing roles"}, "lowest_free_path_found": {"search": "PET-MAD relaxed 14 paths, towards 3 reversed states. The one that was kept, by its r²SCAN+rVV10 top, began as the route with the layers changing roles, taken as a moving front. It has 2 high summits in PET-MAD, of which r²SCAN+rVV10 refined 1.", "barrier_meV_per_formula_unit": {"r²SCAN+rVV10": 13.0, "r²SCAN": 6.3, "PBEsol": 10.2, "LDA": 17.7}, "PET-MAD": {"deepest_well_on_the_way_under_both_polar_states_meV_per_formula_unit": 81}, "r²SCAN+rVV10": {"barrier_eV_per_cell": 0.42, "barrier_over_the_lowest_uniform_one": 0.58, "rows_of_oxygen_at_the_top": {"under a fifth of the way": 11, "on their way": 5, "over four fifths of the way": 0}}, "top": {"r²SCAN+rVV10": {"a_b_c_A": [5.343, 5.13, 5.047], "angles_deg": [89.7, 92.9, 90.0], "volume_per_cation_site_A3": 34.54, "by_element": {"Lu": {"coordination": 6.3, "bond_A": 2.234, "bader_charge_e": 2.22}, "Hf": {"coordination": 6.3, "bond_A": 2.124, "bader_charge_e": 2.73}, "O": {"coordination": 3.3, "bond_A": 2.131, "bader_charge_e": -1.37}}, "mean_anion_shifts_from_fluorite_A": {"tetragonal_along_a": 0.387, "polar_along_c": 0.18, "antipolar_along_c": 0.269}, "mean_stress_in_the_plane_GPa": 5.3}, "gap_eV": {"r²SCAN+rVV10": 4.07, "HSE06": 5.22}}}, "changes": {"from": "HfO2 with Lu on 6.25% of the cation sites and compensating vacancies on 1.56% of the O sites, as a (001) film at 0% biaxial strain", "the barrier to uniform reversal with the layers changing roles, in meV per formula unit": "Not compared, as the two cases' bands pass by different structures halfway.", "the barrier to uniform reversal across the cation planes, in meV per formula unit": {"r²SCAN+rVV10": -0.4, "r²SCAN": 5.9, "PBEsol": -0.4, "LDA": -9.0, "HSE06": 6.1, "methods_agree_on_the_sign": "no"}, "the barrier on the lowest free path found, in meV per formula unit": {"r²SCAN+rVV10": -20.8, "r²SCAN": -26.8, "PBEsol": -20.6, "LDA": -15.8, "methods_agree_on_the_sign": "yes", "note": "The other case's record lists a doubt on this. The two paths lead to different reversed states, by different routes, which the methods can rank differently."}, "the polarisation that reverses by the tetragonal structure, in μC/cm²": {"r²SCAN+rVV10": -6.6, "r²SCAN": -7.6, "PBEsol": -6.5, "LDA": -5.4, "methods_agree_on_the_sign": "yes"}, "the polarisation that reverses across the cation planes, in μC/cm²": {"r²SCAN+rVV10": 2.1, "r²SCAN": 3.1, "PBEsol": 2.0, "LDA": 0.7, "methods_agree_on_the_sign": "yes"}}, "r²SCAN+rVV10_structure_at_the_top_with_the_layers_changing_roles": {"cell_A": [[10.686, 0.0, 0.0], [0.0, 10.26, 0.0], [-0.616, 0.016, 10.106]], "fractional_positions": {"Lu": "0.0072 0.0098 0.0037; 0.2344 0.5062 0.2694", "Hf": "0.0257 0.0114 0.5023; 0.9838 0.2488 0.2555; 0.9802 0.2624 0.7695; 0.0134 0.5137 0.0054; 0.0191 0.5099 0.5001; 0.9861 0.7497 0.2563; 0.9782 0.7506 0.7591; 0.2317 0.0044 0.2603; 0.2300 0.9839 0.7661; 0.2525 0.2285 0.9840; 0.2754 0.2373 0.5044; 0.2285 0.5011 0.7576; 0.2609 0.7376 0.0060; 0.2700 0.7408 0.5013; 0.5090 0.0145 0.0026; 0.5296 0.0116 0.5087; 0.5027 0.2409 0.2644; 0.4841 0.2664 0.7718; 0.5110 0.5160 0.0045; 0.5167 0.5153 0.4952; 0.4842 0.7580 0.2628; 0.4787 0.7516 0.7606; 0.7390 0.0031 0.2539; 0.7359 0.9844 0.7733; 0.7595 0.2396 0.0012; 0.7786 0.2342 0.5061; 0.7316 0.4977 0.2610; 0.7280 0.5001 0.7558; 0.7625 0.7346 0.0033; 0.7721 0.7388 0.4969", "O": "0.1500 0.1428 0.1277; 0.1152 0.1440 0.3765; 0.1833 0.1084 0.6164; 0.1115 0.1388 0.8669; 0.0744 0.3959 0.1676; 0.1707 0.3969 0.4366; 0.0637 0.4060 0.6744; 0.1609 0.3945 0.9203; 0.1398 0.6422 0.1219; 0.1135 0.6401 0.3751; 0.1572 0.6298 0.6202; 0.1042 0.6328 0.8711; 0.0676 0.9064 0.1834; 0.1793 0.9021 0.4227; 0.0652 0.8994 0.6723; 0.1582 0.8861 0.9203; 0.3941 0.1476 0.1205; 0.3708 0.1105 0.3743; 0.4370 0.1477 0.6160; 0.3569 0.1101 0.8695; 0.4080 0.3635 0.3883; 0.3155 0.3484 0.6776; 0.4047 0.3565 0.9347; 0.3975 0.6219 0.1247; 0.3689 0.6239 0.3775; 0.4066 0.6207 0.6228; 0.3553 0.6138 0.8746; 0.3182 0.8559 0.1703; 0.4290 0.8551 0.4264; 0.3190 0.8475 0.6697; 0.4091 0.8581 0.9184; 0.6415 0.1397 0.1294; 0.6236 0.1386 0.3816; 0.6851 0.1069 0.6218; 0.6047 0.1367 0.8767; 0.5553 0.4039 0.1723; 0.6670 0.3928 0.4207; 0.5629 0.4047 0.6665; 0.6524 0.3922 0.9136; 0.6483 0.6273 0.1230; 0.6130 0.6390 0.3714; 0.6562 0.6272 0.6168; 0.6067 0.6394 0.8740; 0.5631 0.9117 0.1724; 0.6762 0.8960 0.4136; 0.5677 0.8992 0.6763; 0.6571 0.8964 0.9320; 0.8852 0.1195 0.1308; 0.8677 0.1035 0.3797; 0.9334 0.1411 0.6186; 0.8525 0.1196 0.8707; 0.8131 0.3514 0.1686; 0.9203 0.3523 0.4146; 0.8147 0.3510 0.6726; 0.9090 0.3562 0.9288; 0.8972 0.6192 0.1217; 0.8620 0.6078 0.3716; 0.9064 0.6210 0.6210; 0.8544 0.6088 0.8736; 0.8161 0.8454 0.1740; 0.9307 0.8452 0.4270; 0.8157 0.8459 0.6680; 0.8979 0.8527 0.9113"}}, "notes_on_the_results": {"doubts": ["In r²SCAN+rVV10 the band by the tetragonal structure falls into another phase, and has its top between two forms of that, so its top (58.9 meV per formula unit) isn't counted as this route's barrier, and nor are the other methods'.", "In r²SCAN+rVV10 the band with the layers changing roles passes through a structure 67 meV per formula unit below both polar states. The barrier that is given counts from the start, and the climb out of that structure is larger.", "In PET-MAD the free path passes through a structure 81 meV per formula unit below both polar states. The barrier that is given counts from the start, and the climb out of that structure is larger.", "The structure found as the free path's top lies no higher than an end of its path in HSE06 (5.8 meV per formula unit), so it's no top there, and isn't given as a barrier."]}, "run_times": ["tighter r²SCAN+rVV10 relaxations of the phases in our DFT code, 6 runs (95 atoms): 58 to 125 s each on 8 vCPUs (AMD EPYC, AMD EPYC 9755).", "one route's r²SCAN+rVV10 relaxations and elastic bands in our DFT code, with starts and steps from PET-MAD, 3 runs (95 atoms): 893 to 5,931 s each on 8 vCPUs (AMD EPYC 9755).", "a search for paths with PET-MAD, and its r²SCAN+rVV10 saddles in our DFT code, 2 runs (95 atoms): 1,576 to 2,352 s each on 16 vCPUs (AMD EPYC 9755).", "r²SCAN+rVV10 single points in our DFT code, with a search for lower electronic states and Bader charges (95 atoms): 2,586 s on 8 vCPUs (AMD EPYC 9755).", "the phases, bands and saddle relaxed again in r²SCAN, in our DFT code, with steps from PET-MAD (95 atoms): 5,254 s on 8 vCPUs (AMD EPYC 9755).", "tighter r²SCAN relaxations of the phases in our DFT code (95 atoms): 423 s on 8 vCPUs (AMD EPYC 9755).", "r²SCAN single points in our DFT code, with a search for lower electronic states (95 atoms): 1,080 s on 8 vCPUs (AMD EPYC 9755).", "the phases, bands and saddle relaxed again in PBEsol, in our DFT code, with steps from PET-MAD (95 atoms): 4,206 s on 8 vCPUs (AMD EPYC 9755).", "tighter PBEsol relaxations of the phases in our DFT code (95 atoms): 269 s on 8 vCPUs (AMD EPYC 9755).", "PBEsol single points in our DFT code, with a search for lower electronic states (95 atoms): 267 s on 8 vCPUs (AMD EPYC 9755).", "the phases, bands and saddle relaxed again in LDA, in our DFT code, with steps from PET-MAD (95 atoms): 3,012 s on 8 vCPUs (AMD EPYC 9755).", "tighter LDA relaxations of the phases in our DFT code (95 atoms): 333 s on 8 vCPUs (AMD EPYC 9755).", "LDA single points in our DFT code, with a search for lower electronic states (95 atoms): 317 s on 8 vCPUs (AMD EPYC 9755).", "HSE06 single points in our DFT code, with a search for lower electronic states, 3 runs (95 atoms): 15 to 85 s each on one H100.", "r²SCAN+rVV10 single points in our DFT code, with a search for lower electronic states and Berry phases (95 atoms): 4,359 s on 8 vCPUs (AMD EPYC 9755).", "r²SCAN single points in our DFT code, with a search for lower electronic states and Berry phases (95 atoms): 5,277 s on 8 vCPUs (AMD EPYC 9755).", "PBEsol single points in our DFT code, with a search for lower electronic states and Berry phases (95 atoms): 1,591 s on 8 vCPUs (AMD EPYC 9755).", "LDA single points in our DFT code, with a search for lower electronic states and Berry phases (95 atoms): 1,222 s on 8 vCPUs (AMD EPYC 9755)."]}